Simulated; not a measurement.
{"formula": "Sc2TiAl3", "space_group": "Imma", "property": "plasma frequency and Fermi velocity", "method": {"name": "r²SCAN", "program": "The DFT code and BoltzTraP2 26.3.1", "known_error": "In our tests on 28 metals, its plasma frequencies missed the measured ones by 13% in the median and were mostly too high, most of all in the magnets Fe and FeSn, at 1.7 and 2.6 times the measured."}, "notes": ["BoltzTraP2 interpolated the bands from 1102 irreducible k-points. The sums over the Fermi surface are at 300 K, without spin–orbit coupling, averaged over magnetic domains. The plasma frequency is Drude's, unscreened. All electrons are taken to have one mean free path λ, which isn't calculated. Correlations that make electrons heavier are left out.", "These are the figures of the magnetic order that is given, and can change much with that order.", "The remaining notes are on the crystal's structure and ground state.", "r²SCAN can give a metal moments that are too large, or that the real one lacks, and can choose the wrong order."], "values": {"plasma_frequency_eV": 1.88, "rms_fermi_velocity_1e5_m_per_s": 2.25, "resistivity_times_mean_free_path_1e-16_ohm_m2": 36.4, "lowest_plasma_frequency_eV": 1.53, "highest_plasma_frequency_eV": 2.4, "resistivity_times_mean_free_path_along_best_axis_1e-16_ohm_m2": 24.8, "resistivity_times_mean_free_path_along_worst_axis_1e-16_ohm_m2": 48.5}, "structure": {"cell": {"a": 4.769, "b": 6.383, "c": 14.336}, "sites": [["Sc", "4e", 0, 0.25, 0.1687], ["Sc", "4e", 0, 0.25, 0.4949], ["Ti", "4e", 0, 0.25, 0.8382], ["Al", "4a", 0, 0, 0], ["Al", "8h", 0, 0.0282, 0.6705]], "relaxed_in": "r²SCAN", "starting_structure": "a calculated one from the Alexandria database"}, "ground_state": {"method": "r²SCAN", "program": "dft", "energy_above_hull_meV_per_atom": 69, "magnetic_order": "antiferromagnetic"}, "notes_on_the_results": {"notes": ["The plasma frequency is 2.40 eV along b, 1.59 along c and 1.53 along a, with a root mean square of 1.88. On their own k-mesh, these sums have 0.49 states per eV and atom at the Fermi level.", "The resistivity times λ is 24.8 × 10⁻¹⁶ Ω m² along b, 46.6 along a and 48.5 along c, with a harmonic mean of 36.4."]}, "run_times": {"this_property": ["r²SCAN single point with band energies, 8 runs (24 atoms, 288 k-points, spin-polarised): from 65 s (bands at 320 k-points) to 4.1 min (bands at 551 k-points) on 16 vCPUs, summing to 21 min.", "BoltzTraP2, band interpolation and Boltzmann transport, 4 runs (24 atoms): from 3 s (20 bands, 53 irreducible k-points) to 7 s (24 bands, 1,102 irreducible k-points) on 4 vCPUs (AMD EPYC), summing to 17 s.", "Together these used 5.7 vCPU-hours."]}}